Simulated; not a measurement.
{"formula": "LiTiF5", "space_group": "C2/c", "property": "point defect", "of": {"defect": "interstitial F"}, "method": {"name": "DD-RSH-CAM supercell at one k-point, with the atoms held where r²SCAN left them after a search in PBEsol, and corrected for its size", "program": "VASP 6.6.1, with our DFT code for the band gap and the permittivities, and pydefect 0.10.1 for the correction"}, "notes": ["Charges from +1 to −1 were calculated, in a supercell of 70 atoms whose images lie 10.1 Å apart. There, at one mean-value k-point, away from Γ, VASP relaxed nine defect structures with PBEsol, and then, with r²SCAN, the best at each charge that the defect held. A relaxation stops, often at its first step in the second functional, once it is predicted to gain under 4 meV more in the first or 8 meV in the second, and that gain is counted. One that runs out of steps may have up to 50 meV left. The size correction (after Kumagai and Oba) uses a static permittivity of 5 to 26 by axis.", "VASP then ran DD-RSH-CAM on three of the defect's structures and on the perfect cell, with the atoms held. Those are the states that were stable in r²SCAN or might become so, and the hybrid hasn't tested any other charge. The valence-band top is the perfect cell's highest level, moved by r²SCAN's step from its k-point to the true top, and the gap of 10.8 eV is DD-RSH-CAM's by our DFT code. DD-RSH-CAM's share of exact exchange falls from 100% at short range to 44% at long range, which is the inverse of the crystal's electronic permittivity, and is half way between at 0.4 Å. Where a band edge is made of d levels whose shell isn't full, DD-RSH-CAM's gap can be far too wide: by 1 to 3 eV in the monoxides from MnO to NiO (Liu et al., 2020, J. Phys.: Condens. Matter 32, 015502). In our tests it is 0.7 eV too wide in TiO₂, whose shell is empty, and in LiCoO₂, whose cobalt has no moment, it is 6.5 eV where HSE06 gives 4.2.", "Each charge's spin was chosen at a k-point that splits degenerate levels, and in PBEsol unless another came close there, so a higher one may be the true one. Only its likeliest places were calculated, so a lower one may have been missed. Only the nearest neighbours are listed, so longer bonds may be left out.", "The remaining notes are on the crystal's structure and ground state.", "The gap of a halide in r²SCAN is typically 25 to 35% too narrow, by our tests."], "caution": "Some of these results are doubtful; see the notes after them.", "structure": {"cell": {"a": 8.129, "b": 6.733, "c": 7.559, "beta": 118.66}, "sites": [["Li", "4e", 0, 0.4414, 0.25], ["Ti", "4a", 0, 0, 0], ["F", "4e", 0, 0.9296, 0.25], ["F", "8f", 0.0299, 0.2632, 0.4564], ["F", "8f", 0.2445, 0.4653, 0.861]], "relaxed_in": "r²SCAN", "starting_structure": "a calculated one from the Alexandria database"}, "values": {"host_band_gap_eV": 10.8, "stable_charges": [1, 0, -1], "transition_levels": [{"charges": "+1/0", "above_valence_band_eV": 4.6, "below_conduction_band_eV": 6.21}, {"charges": "0/-1", "above_valence_band_eV": 4.74, "below_conduction_band_eV": 6.06}]}, "ground_state": {"method": "r²SCAN", "program": "our DFT code", "energy_above_hull_meV_per_atom": 12, "magnetic_order": "none"}, "notes_on_the_results": {"notes": ["As the Fermi level rises through the gap, the defect's charge goes from +1 to 0, then −1. (+1/0) lies 4.60 eV above the valence-band top and 6.21 eV below the conduction-band bottom. (0/−1) lies 4.74 eV above the valence-band top and 6.06 eV below the conduction-band bottom.", "Counting from the valence-band top, the study from r²SCAN's energies, in HSE06's gap of 6.4 eV, has (+1/0) at 1.77 eV; (0/−1) at 2.03 eV. That puts (+1/0) 4.60 eV and (0/−1) 4.34 eV below HSE06's conduction-band bottom.", "At a charge of −1, it has 2 Ti at 2.01 to 2.04 Å, 1 Li at 2.07 Å and 3 F at 2.23 to 2.32 Å, and 3 F atoms have moved 0.6 to 0.8 Å away from it. At a charge of 0, with one unpaired electron and 93% of the atoms' spin on two F, it has 2 F at 1.92 to 2.31 Å, 1 Ti at 1.98 Å and 1 Li at 2.30 Å, and one F atom has moved 0.9 Å away from it. At a charge of +1, it has 1 F at 1.43 Å, and 2 Li atoms have moved 1.0 Å off their sites.", "At a charge of +1, DD-RSH-CAM leaves a force of 4.1 eV/Å, net of any in the perfect cell, on an atom, so that state might gain up to some tenths of an eV by relaxing.", "The charge 0 is stable by only 0.07 eV, which is within this method's error, so it may not be stable at all. In the study in r²SCAN, the last hole at a charge of +1 is bound hardly more deeply, if at all, than one that traps itself in the perfect crystal, which gains 2.10 eV with its self-interaction avoided. So it may belong or pass to the host, and that charge may not be stable."], "on_the_method": {"known_error": "This sort of defect wasn't checked systematically, but donors' levels deeper than 0.1 eV were 0.4 eV from measured ones on average, and anion vacancies' 0.2 eV."}}, "run_times": {"this_property": ["Our DFT code, r²SCAN DFPT permittivity and Born charges with their ground state (14 atoms, 63 k-points, further k-points of its own for the field's response): 8 s on 16 vCPUs (AMD EPYC).", "Our DFT code, RPA@r²SCAN dielectric matrix at one q-point with its ground state (14 atoms, 3 k-points, 757 empty bands, 150 eV screening cutoff): 10 s on 16 vCPUs (Intel Xeon).", "Our DFT code, DD-RSH-CAM single point (14 atoms, 32 k-points): 43 s on 16 vCPUs (AMD EPYC).", "Our DFT code, DD-RSH-CAM's screened stand-in single point with band energies (14 atoms, 32 k-points, bands at 1 k-point): 51 s on 16 vCPUs (Intel Xeon).", "Our DFT code, r²SCAN single point (14 atoms, 63 k-points): 12 s on 4 vCPUs (Intel Xeon).", "Our DFT code, HSE06 single point with band energies (14 atoms, 32 k-points, bands at 1 k-point): 27 s on 16 vCPUs (Intel Xeon).", "Our DFT code, r²SCAN single point with band energies (14 atoms, 128 k-points, bands at 4 k-points): 10 s on 4 vCPUs (Intel Xeon).", "Our DFT code, r²SCAN DFPT Γ-point phonons, permittivity and Born charges with their ground state (14 atoms, 63 k-points, further k-points of its own for the field's response): 40 s on 16 vCPUs (Intel Xeon).", "pydefect, finite-size charge corrections, 11 runs: 1 to 2 s each on 4 vCPUs, summing to 21 s.", "Its runs, timed or not, include those on the perfect crystal, and the semilocal search for the defect's structures."]}}